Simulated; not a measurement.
{"formula": "Mn2FeO5", "space_group": "Cmcm", "property": "Bader charges", "method": {"name": "r²SCAN+U (U = 1.7 eV on Mn and 2.5 eV on Fe), with Bader's analysis of the density", "program": "our DFT code", "known_error": "In our tests on over 100 crystals, our DFT code's and VASP's mean charges of an element differed by 0.01 e in the median, and by about 0.3 e at most, in perchlorates, where our DFT code's match a calculation with all the electrons."}, "notes": ["Sites are numbered by element in the order of the structure's list, and are given only where an element's atoms differ by 0.05 e or more.", "A Bader charge is not an oxidation state: in a salt it's usually smaller, and in an alloy it also counts how the atoms share the space.", "Our own script averages the atoms' charges, and gives any maximum of the density on a bond between two like atoms of a non-metal or metalloid to those atoms.", "Electrons between the atoms, as in an electride, count as an atom's unless the density has a maximum there.", "The remaining notes are on the crystal's structure and ground state.", "r²SCAN+U can choose the wrong magnetic order, or give one to a crystal that really has none."], "caution": "The crystal's structure or ground state is in some doubt; see the notes after the results.", "structure": {"cell": {"a": 3.872, "b": 9.525, "c": 9.56}, "sites": [["Mn", "8f", 0, 0.1381, 0.0596], ["Fe", "4c", 0, 0.8005, 0.25], ["O", "4c", 0, 0.2247, 0.25], ["O", "8f", 0, 0.0518, 0.615], ["O", "8f", 0, 0.3149, 0.5587]], "relaxed_in": "r²SCAN+U (U = 1.7 eV on Mn and 2.5 eV on Fe)", "starting_structure": "a calculated one from the Open Quantum Materials Database"}, "values": {"mean_charges_e": {"Mn": 1.93, "Fe": 1.91, "O": -1.15}, "charges_of_unlike_sites_e": {"O1": -1.25, "O2": -1.11, "O3": -1.16}, "mean_basin_volumes_Å3": {"Mn": 7.4, "Fe": 8.2, "O": 13.0}}, "ground_state": {"method": "r²SCAN+U", "program": "our DFT code", "energy_above_hull_meV_per_atom": 54, "magnetic_order": "ferrimagnetic"}, "notes_on_the_results": {"notes": ["The remaining notes are on the crystal's structure and ground state.", "The crystal comes out as a metal with its U, which suits insulators: a U favours moments, and an order of charges or orbitals that would open a gap can be missed."]}, "run_times": {"this_property": ["Our DFT code, r²SCAN+U single point with Bader charges (16 atoms, 640 k-points, spin-polarised): 52 s on 16 vCPUs (AMD EPYC)."]}}